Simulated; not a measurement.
{"material": "amorphous Si₈₂B₁₈ oxynitride with 31% N", "family": "silicate glasses and oxynitrides", "design": {"base": "Si", "second": "B", "second_percent": 18, "third": null, "third_percent": 0, "fourth": null, "fourth_percent": 0, "nitrogen": 31}, "nominal_atomic_percent": {"B": 6.78, "N": 19.32, "O": 43.0, "Si": 30.9}, "method": "One cell of this glass, which learned potentials quenched from the melt and DFT then relaxed. One cell's values scatter about the glass's. Springs kept the hot anions from pairing. So fast a quench leaves more disorder than a real glass has, and the composition may really crystallise or unmix. VASP then calculated the cells in r²SCAN+rVV10 at one k-point, without spin. A cell counts as relaxed if no force is over 0.15 eV/Å. A learned potential proposes how the ions follow a strain or a field, and directions in which it slides are pinned. That can leave one cell's modulus a fifth too high. The moduli are Voigt's averages, an upper bound. Neighbours are counted within 1.32 times the cation's usual distance to its three nearest anions, and their means are over the cations. The mean bond length averages each kind of bond's median. The formation energy is from the elements' crystals and molecules, whose runs had their own cutoff and k-meshes, with no correction. The electrons' responses are plain r²SCAN's. The spectrum is of independent electrons on a finer mesh, with the empty bands raised by HSE06's shift. Tauc's line is fitted where α is 30,000 to 200,000 per cm, and no gap is given where it ends well below the cells' lowest transitions. The index is at 633 nm, from ε∞ in a finite field, with that spectrum's dispersion.", "check_against_measurements": {"summary": "Against measurements on dense films and bulk glasses of oxides and oxynitrides, this method's mean error, and its root-mean-square error in a change, were: density 1% low and 5% (45 cases); Young's modulus 18% low and 21% (29 cases); index 1% high and 3% (34 cases); dielectric constant κ 3% low and 37% (76 cases); Tauc gap 13% low and 23% (31 cases, and 1 with no value). Over amorphous materials of all sorts, they were 1% high and 2% for 50 bond lengths, and 1% high and 13% for 53 coordination numbers. No formation energy or thermal conductivity was compared.", "properties": {"density": {"bar": "met", "least_change_taken_as_resolved": "12%"}, "Young's modulus": {"bar": "missed, with an error in a change of 21% (23% among films), against a bar of 11% and 64% for predicting no change", "least_change_taken_as_resolved": "26%"}, "refractive index": {"bar": "missed, with an error in a change of 4.1% among films, against a bar of 3.5% and 19% for predicting no change", "least_change_taken_as_resolved": "7%"}, "dielectric constant κ": {"bar": "missed, with an error in a change of 37% (45% among films), against a bar of 15% and 90% for predicting no change", "least_change_taken_as_resolved": "57%"}, "Tauc gap": {"bar": "missed, with an error in a change of 23%, against a bar of 9% and 39% for predicting no change", "least_change_taken_as_resolved": "26%"}, "mean bond length": {"bar": "missed, with an error in a change of 2.7% among films, against a bar of 2% and 22% for predicting no change", "least_change_taken_as_resolved": "4%"}, "mean coordination number": {"bar": "missed, with an error in a change of 13% (15% among films), against a bar of 10% and 69% for predicting no change", "least_change_taken_as_resolved": "17%"}}}, "caution": "Some of these results are doubtful; see the notes after them.", "atoms_in_the_cell": {"B": 7, "N": 19, "O": 42, "Si": 30}, "density_g_per_cm3": 2.441, "youngs_modulus_gpa": 89.856, "mean_coordination": 3.784, "mean_bond_length_angstrom": 1.633, "formation_energy_ev_per_atom": -2.182, "static_dielectric_constant": 4.712, "refractive_index": 1.628, "tauc_gap_ev": 6.34, "bulk_modulus_gpa": 60.157, "shear_modulus_gpa": 35.912, "electronic_dielectric_constant": 2.609, "hse06_gap_between_levels_at_gamma_ev": 5.011, "failures": [], "structure_from_the_learned_potential": {"cubic_cell_side_angstrom": 10.822, "positions_angstrom": {"B": [[8.346, 8.487, 8.661], [3.833, 7.681, 5.726], [4.318, 3.615, 7.277], [0.811, 5.028, 10.061], [3.673, 5.336, 5.784], [8.412, 10.118, 10.557], [9.334, 1.778, 5.328]], "N": [[4.092, 6.419, 4.937], [2.993, 5.857, 2.264], [9.715, 8.629, 5.178], [8.542, 2.02, 2.273], [8.521, 3.487, 10.569], [4.367, 6.431, 10.452], [0.422, 3.901, 9.239], [8.582, 2.812, 5.167], [5.26, 1.006, 1.335], [2.69, 1.62, 4.732], [7.028, 8.654, 7.992], [1.249, 10.05, 4.564], [1.748, 1.498, 2.376], [2.91, 8.136, 0.691], [5.143, 9.188, 0.848], [2.446, 8.031, 6.047], [10.071, 0.669, 5.574], [8.033, 4.398, 2.793], [4.377, 2.185, 7.106]], "O": [[7.342, 10.355, 2.271], [5.376, 6.441, 7.981], [0.559, 9.899, 7.205], [1.932, 5.494, 10.563], [4.349, 8.063, 3.104], [1.849, 2.073, 7.571], [4.857, 8.35, 6.346], [6.306, 3.325, 1.172], [4.027, 3.082, 2.749], [7.673, 7.363, 3.453], [0.149, 5.397, 1.993], [9.788, 10.525, 3.122], [9.294, 10.748, 0.568], [6.742, 2.45, 8.473], [4.487, 4.316, 6.113], [8.766, 9.033, 9.832], [2.917, 0.095, 0.229], [7.11, 10.563, 10.518], [8.399, 6.327, 1.248], [0.148, 6.552, 6.606], [7.221, 9.377, 5.347], [8.585, 4.444, 8.351], [5.778, 5.891, 2.616], [8.692, 10.459, 7.471], [9.36, 7.816, 8.036], [2.982, 10.672, 6.636], [2.404, 5.356, 6.31], [6.169, 0.262, 7.091], [0.917, 1.594, 10.316], [1.125, 6.461, 4.195], [1.68, 3.994, 3.646], [6.323, 4.771, 9.717], [10.325, 1.451, 8.232], [4.885, 0.874, 9.4], [8.24, 6.84, 5.9], [4.495, 8.713, 8.974], [3.265, 10.226, 2.841], [10.342, 5.679, 10.37], [6.308, 2.378, 3.65], [4.142, 4.228, 8.498], [3.252, 2.452, 0.2], [10.643, 7.95, 1.285]], "Si": [[2.958, 6.418, 0.639], [0.806, 2.255, 8.819], [5.449, 2.451, 2.266], [7.438, 5.991, 2.567], [4.204, 1.116, 0.0], [2.185, 0.312, 3.621], [8.086, 8.08, 4.813], [9.639, 7.436, 6.499], [3.774, 9.006, 1.923], [2.581, 2.696, 3.375], [10.178, 0.205, 7.218], [5.459, 8.042, 7.834], [7.874, 2.911, 3.676], [7.391, 3.698, 9.236], [4.336, 8.204, 10.5], [1.505, 6.603, 5.749], [6.24, 10.453, 1.078], [10.369, 10.079, 4.535], [8.766, 0.347, 2.056], [5.563, 1.412, 8.037], [7.957, 3.358, 1.345], [4.972, 5.46, 9.203], [2.011, 1.413, 0.668], [7.264, 9.934, 6.888], [9.626, 4.336, 9.594], [2.959, 1.476, 6.457], [10.049, 6.552, 1.178], [4.366, 6.461, 3.231], [1.447, 5.459, 2.97], [1.834, 9.633, 6.157]]}}, "structure_relaxed_by_dft": {"cubic_cell_side_angstrom": 10.808, "positions_angstrom": {"B": [[8.319, 8.458, 8.656], [3.825, 7.678, 5.713], [4.315, 3.592, 7.274], [0.829, 5.02, 10.036], [3.675, 5.32, 5.777], [8.413, 10.1, 10.55], [9.34, 1.777, 5.334]], "N": [[4.099, 6.408, 4.939], [2.998, 5.843, 2.27], [9.701, 8.61, 5.184], [8.541, 2.028, 2.268], [8.513, 3.5, 10.546], [4.362, 6.424, 10.431], [0.434, 3.897, 9.216], [8.591, 2.808, 5.159], [5.252, 1.014, 1.344], [2.671, 1.62, 4.73], [7.007, 8.629, 7.975], [1.254, 10.025, 4.57], [1.725, 1.492, 2.381], [2.915, 8.118, 0.7], [5.137, 9.192, 0.847], [2.436, 8.004, 6.059], [10.08, 0.668, 5.583], [8.03, 4.402, 2.779], [4.369, 2.163, 7.109]], "O": [[7.343, 10.343, 2.269], [5.321, 6.434, 7.934], [0.558, 9.876, 7.204], [1.938, 5.482, 10.56], [4.336, 8.056, 3.114], [1.842, 2.056, 7.56], [4.845, 8.364, 6.323], [6.29, 3.329, 1.157], [4.007, 3.085, 2.748], [7.683, 7.367, 3.429], [0.156, 5.418, 1.973], [9.773, 10.516, 3.138], [9.302, 10.735, 0.57], [6.729, 2.459, 8.461], [4.474, 4.292, 6.11], [8.739, 8.998, 9.834], [2.905, 0.09, 0.24], [7.117, 10.573, 10.508], [8.393, 6.323, 1.218], [0.129, 6.511, 6.601], [7.214, 9.373, 5.329], [8.601, 4.435, 8.315], [5.78, 5.907, 2.589], [8.685, 10.424, 7.472], [9.33, 7.772, 8.036], [2.997, 10.646, 6.625], [2.399, 5.342, 6.303], [6.164, 0.258, 7.092], [0.899, 1.59, 10.31], [1.116, 6.464, 4.189], [1.659, 3.993, 3.64], [6.351, 4.816, 9.67], [10.298, 1.451, 8.231], [4.885, 0.861, 9.406], [8.211, 6.821, 5.878], [4.475, 8.703, 8.959], [3.275, 10.227, 2.849], [10.331, 5.683, 10.342], [6.301, 2.394, 3.652], [4.15, 4.203, 8.5], [3.229, 2.451, 0.204], [10.623, 7.969, 1.237]], "Si": [[2.968, 6.4, 0.646], [0.804, 2.244, 8.809], [5.434, 2.459, 2.268], [7.438, 5.995, 2.546], [4.193, 1.118, 0.012], [2.178, 0.307, 3.625], [8.078, 8.073, 4.801], [9.614, 7.406, 6.495], [3.769, 9.0, 1.928], [2.56, 2.693, 3.378], [10.166, 0.196, 7.223], [5.435, 8.035, 7.81], [7.874, 2.921, 3.68], [7.389, 3.708, 9.208], [4.333, 8.198, 10.489], [1.49, 6.584, 5.748], [6.237, 10.45, 1.079], [10.365, 10.062, 4.546], [8.766, 0.352, 2.057], [5.554, 1.403, 8.039], [7.944, 3.361, 1.338], [4.965, 5.458, 9.177], [1.99, 1.401, 0.676], [7.253, 9.915, 6.881], [9.627, 4.335, 9.571], [2.961, 1.464, 6.448], [10.042, 6.561, 1.144], [4.368, 6.449, 3.235], [1.446, 5.463, 2.966], [1.839, 9.609, 6.164]]}}, "notes_on_the_results": {"known_limit": "Over the 6 cells of amorphous Si₈₂B₁₈ oxynitride with 31% N, 7 of the 40 B atoms have only two neighbours. The learned potential's fast quench often leaves such atoms, so boron's coordination here, and the properties that depend on it, needn't be a real glass's."}, "run_times": ["melt and quench on the learned potential PET-MAD-S 1.6 (with VASP's single points, to correct its pressure), 6 runs (96 to 101 atoms): 2,788 to 2,991 s each on 4 vCPUs (Intel Xeon).", "r²SCAN+rVV10 relaxation in VASP, 6 runs (96 to 101 atoms): 228 to 441 s each on 16 vCPUs (AMD EPYC, Intel Xeon).", "r²SCAN response to a field in VASP, 4 runs (96 to 98 atoms): 1,190 to 1,359 s each on 16 vCPUs (AMD EPYC).", "r²SCAN+rVV10 force constants in VASP, 4 runs (96 to 98 atoms): 337 to 572 s each on 16 vCPUs (AMD EPYC, Intel Xeon).", "r²SCAN+rVV10 elastic constants in VASP, 6 runs (96 to 101 atoms): 803 to 1,192 s each on 16 vCPUs (AMD EPYC, Intel Xeon).", "HSE06 levels in VASP, 4 runs (96 to 98 atoms): 84 to 134 s each on 16 vCPUs (AMD EPYC, Intel Xeon).", "r²SCAN optical spectrum in VASP, 4 runs (96 to 98 atoms): 352 to 579 s each on 16 vCPUs (AMD EPYC, Intel Xeon).", "r²SCAN response to a field in VASP (again, by damped steps, as the Born charges had missed their sum rule) (98 atoms): 1,971 s on 16 vCPUs (Intel Xeon)."]}